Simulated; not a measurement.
{"material": "amorphous P₀.₆Al₀.₄O₂.₁ on GaN", "family": "amorphous insulators on GaN and silicon carbide", "design": {"channel": "GaN", "host": "P", "guest": "Al", "share": 0.4, "nitrogen": 0}, "what": "one periodic stack of amorphous P₀.₆Al₀.₄O₂.₁ and GaN(0001), with two interfaces", "formula": "Al16Ga120H18N120O93P24", "method": "Quenched from the melt with the learned potential PET-MAD, and partly relaxed in r²SCAN with the channel's inner planes held. The barriers use this stack's line-up, HSE06 edges for the channel, and dielectric-dependent PBE0 edges for the vibrating glass. The channel is two mirrored halves, whose backs are capped with hydrogen and face each other across a gap.", "check_against_measurements": {"summary": "Barriers for holes were compared with 18 photoemission values from three groups, mostly of simple oxides on GaN. A change of insulator within one group's values was 0.63 eV off, against 1.03 eV for predicting no change, but among the metal oxides alone it was hardly better than predicting no change. Barriers for electrons failed the same check (1.6 eV off, no better than no change), and oxynitrides, the interface's own dipole and the other properties are unchecked.", "properties": {"barrier for holes": {"bar": "missed, with an error in a change of 0.63 eV, where 0.5 was allowed and predicting no change gives 1.03", "least_change_taken_as_resolved": "0.65 eV"}}, "failed": {"barrier for electrons": "an error in a change of 1.63 eV, against a bar of 0.50 and 1.60 for predicting no change"}}, "known_limit": "Against 12 measured cases on GaN and SiC, ten of this method's conduction edges were within about 0.8 eV, as often high as low. MgO's was about 3 eV too low, and that of an oxide of Al and Ti 1.5 eV too high. So a change in the barrier for electrons between insulators was no better than predicting none.", "caveats": ["By our own rule, a cell is partly crystallised if its cations' strongest Bragg peak is over half a perfect crystal's. Glassy ones have 0.15 to 0.4 of it, and some lie between.", "The hybrid's gaps of these glasses can miss those of real films by about 2 eV either way. Silica's is 9.9 eV against a measured 8.9 (Afanas'ev and Stesmans, 2000), and MgO's barriers on GaN are 2.3 eV for holes and 0.1 for electrons, against a measured 1.2 and 2.8 (Supardan and colleagues, 2019)."], "quench_ps": 13.8, "partly_crystallised": false, "strongest_bragg_peak_of_the_cations": 0.218, "barriers_ev": {"electrons": 3.886, "holes": 2.203}, "r2scan_gap_at_one_k_point_ev": 1.761, "largest_force_left_ev_angstrom": 0.06, "structure_from_learned_potential": {"lattice_angstrom": [[9.567, 5.524, 0.0], [-9.567, 5.524, 0.0], [0.0, 0.0, 48.889]], "sites_fractional": [["Ga", 0.9993, 0.5058, 0.5736], ["Ga", 0.1653, 0.8329, 0.5758], ["Ga", 0.0048, 0.9964, 0.5716], ["Ga", 0.1722, 0.333, 0.5748], ["Ga", 0.3317, 0.663, 0.5715], ["Ga", 0.3332, 0.1659, 0.5733], ["Ga", 0.4987, 0.5002, 0.5728], ["Ga", 0.6624, 0.8352, 0.5687], ["Ga", 0.4971, 0.9916, 0.5755], ["Ga", 0.6682, 0.3288, 0.5732], ["Ga", 0.8242, 0.6701, 0.5762], ["Ga", 0.8382, 0.1629, 0.5753], ["N", 0.1655, 0.669, 0.5606], ["N", 0.3337, 0.9988, 0.5618], ["N", 0.167, 0.1656, 0.5602], ["N", 0.3325, 0.4951, 0.5594], ["N", 0.4954, 0.833, 0.5583], ["N", 0.5018, 0.3311, 0.5612], ["N", 0.6637, 0.667, 0.5595], ["N", 0.8386, 0.9998, 0.5593], ["N", 0.6671, 0.1586, 0.5619], ["N", 0.8294, 0.5037, 0.5619], ["N", 0.9971, 0.8244, 0.5611], ["N", 0.0027, 0.3367, 0.5631], ["Ga", 0.1666, 0.6678, 0.5209], ["Ga", 0.3335, 0.9993, 0.5215], ["Ga", 0.1668, 0.167, 0.5205], ["Ga", 0.3333, 0.4992, 0.5202], ["Ga", 0.4988, 0.8339, 0.5196], ["Ga", 0.5002, 0.3328, 0.5209], ["Ga", 0.6669, 0.6662, 0.5201], ["Ga", 0.8347, 0.0009, 0.52], ["Ga", 0.6664, 0.1641, 0.5215], ["Ga", 0.8328, 0.5014, 0.5214], ["Ga", 0.9996, 0.831, 0.5211], ["Ga", 0.0007, 0.3338, 0.5217], ["N", 0.0, 0.5, 0.5077], ["N", 0.1667, 0.8333, 0.5077], ["N", 0.0, 0.0, 0.5077], ["N", 0.1667, 0.3333, 0.5077], ["N", 0.3333, 0.6667, 0.5077], ["N", 0.3333, 0.1667, 0.5077], ["N", 0.5, 0.5, 0.5077], ["N", 0.6667, 0.8333, 0.5077], ["N", 0.5, 0.0, 0.5077], ["N", 0.6667, 0.3333, 0.5077], ["N", 0.8333, 0.6667, 0.5077], ["N", 0.8333, 0.1667, 0.5077], ["Ga", 0.0, 0.5, 0.4677], ["Ga", 0.1667, 0.8333, 0.4677], ["Ga", 0.0, 0.0, 0.4677], ["Ga", 0.1667, 0.3333, 0.4677], ["Ga", 0.3333, 0.6667, 0.4677], ["Ga", 0.3333, 0.1667, 0.4677], ["Ga", 0.5, 0.5, 0.4677], ["Ga", 0.6667, 0.8333, 0.4677], ["Ga", 0.5, 0.0, 0.4677], ["Ga", 0.6667, 0.3333, 0.4677], ["Ga", 0.8333, 0.6667, 0.4677], ["Ga", 0.8333, 0.1667, 0.4677], ["N", 0.1667, 0.6667, 0.4546], ["N", 0.3333, 1.0, 0.4546], ["N", 0.1667, 0.1667, 0.4546], ["N", 0.3333, 0.5, 0.4546], ["N", 0.5, 0.8333, 0.4546], ["N", 0.5, 0.3333, 0.4546], ["N", 0.6667, 0.6667, 0.4546], ["N", 0.8333, 1.0, 0.4546], ["N", 0.6667, 0.1667, 0.4546], ["N", 0.8333, 0.5, 0.4546], ["N", 0.0, 0.8333, 0.4546], ["N", 1.0, 0.3333, 0.4546], ["Ga", 0.1667, 0.6667, 0.4145], ["Ga", 0.3333, 1.0, 0.4145], ["Ga", 0.1667, 0.1667, 0.4145], ["Ga", 0.3333, 0.5, 0.4145], ["Ga", 0.5, 0.8333, 0.4145], ["Ga", 0.5, 0.3333, 0.4145], ["Ga", 0.6667, 0.6667, 0.4145], ["Ga", 0.8333, 1.0, 0.4145], ["Ga", 0.6667, 0.1667, 0.4145], ["Ga", 0.8333, 0.5, 0.4145], ["Ga", 0.0, 0.8333, 0.4145], ["Ga", 1.0, 0.3333, 0.4145], ["N", 0.0, 0.5, 0.4014], ["N", 0.1667, 0.8333, 0.4014], ["N", 0.0, 0.0, 0.4014], ["N", 0.1667, 0.3333, 0.4014], ["N", 0.3333, 0.6667, 0.4014], ["N", 0.3333, 0.1667, 0.4014], ["N", 0.5, 0.5, 0.4014], ["N", 0.6667, 0.8333, 0.4014], ["N", 0.5, 0.0, 0.4014], ["N", 0.6667, 0.3333, 0.4014], ["N", 0.8333, 0.6667, 0.4014], ["N", 0.8333, 0.1667, 0.4014], ["Ga", 0.0, 0.5, 0.3614], ["Ga", 0.1667, 0.8333, 0.3614], ["Ga", 0.0, 0.0, 0.3614], ["Ga", 0.1667, 0.3333, 0.3614], ["Ga", 0.3333, 0.6667, 0.3614], ["Ga", 0.3333, 0.1667, 0.3614], ["Ga", 0.5, 0.5, 0.3614], ["Ga", 0.6667, 0.8333, 0.3614], ["Ga", 0.5, 0.0, 0.3614], ["Ga", 0.6667, 0.3333, 0.3614], ["Ga", 0.8333, 0.6667, 0.3614], ["Ga", 0.8333, 0.1667, 0.3614], ["N", 0.1667, 0.6667, 0.3483], ["N", 0.3333, 1.0, 0.3483], ["N", 0.1667, 0.1667, 0.3483], ["N", 0.3333, 0.5, 0.3483], ["N", 0.5, 0.8333, 0.3483], ["N", 0.5, 0.3333, 0.3483], ["N", 0.6667, 0.6667, 0.3483], ["N", 0.8333, 1.0, 0.3483], ["N", 0.6667, 0.1667, 0.3483], ["N", 0.8333, 0.5, 0.3483], ["N", 0.0, 0.8333, 0.3483], ["N", 1.0, 0.3333, 0.3483], ["H", 0.3333, 1.0, 0.3275], ["H", 0.1667, 0.1667, 0.3275], ["H", 0.3333, 0.5, 0.3275], ["H", 0.5, 0.8333, 0.3275], ["H", 0.6667, 0.6667, 0.3275], ["H", 0.6667, 0.1667, 0.3275], ["H", 0.8333, 0.5, 0.3275], ["H", 0.0, 0.8333, 0.3275], ["H", 1.0, 0.3333, 0.3275], ["Ga", 0.9978, 0.5025, 0.0017], ["Ga", 0.1673, 0.8352, 0.0018], ["Ga", 0.991, 0.0, 0.9938], ["Ga", 0.1641, 0.3356, 0.9993], ["Ga", 0.3366, 0.6695, 0.0013], ["Ga", 0.3345, 0.1667, 0.0009], ["Ga", 0.505, 0.5057, 0.9977], ["Ga", 0.6749, 0.83, 0.9969], ["Ga", 0.5018, 0.9985, 0.0036], ["Ga", 0.6693, 0.3394, 0.0003], ["Ga", 0.83, 0.6817, 0.0006], ["Ga", 0.8339, 0.1701, 0.0008], ["N", 0.1675, 0.6684, 0.0131], ["N", 0.3352, 0.0011, 0.0145], ["N", 0.1647, 0.1655, 0.0107], ["N", 0.3329, 0.4991, 0.0117], ["N", 0.504, 0.834, 0.014], ["N", 0.4997, 0.3346, 0.0121], ["N", 0.6597, 0.6657, 0.0154], ["N", 0.8331, 0.0018, 0.0119], ["N", 0.6666, 0.1695, 0.0129], ["N", 0.8327, 0.5104, 0.0132], ["N", 0.0048, 0.8432, 0.012], ["N", 0.9996, 0.3369, 0.0142], ["Ga", 0.1671, 0.6668, 0.0533], ["Ga", 0.3335, 0.0003, 0.054], ["Ga", 0.1649, 0.1654, 0.0517], ["Ga", 0.334, 0.4994, 0.0523], ["Ga", 0.5017, 0.8328, 0.0533], ["Ga", 0.5003, 0.3346, 0.0525], ["Ga", 0.6652, 0.6667, 0.0537], ["Ga", 0.8333, 0.9987, 0.0519], ["Ga", 0.6675, 0.1675, 0.0533], ["Ga", 0.833, 0.5021, 0.053], ["Ga", 0.0001, 0.8355, 0.0524], ["Ga", 0.0004, 0.3336, 0.0535], ["N", 0.0, 0.5, 0.0662], ["N", 0.1667, 0.8333, 0.0662], ["N", 0.0, 0.0, 0.0662], ["N", 0.1667, 0.3333, 0.0662], ["N", 0.3333, 0.6667, 0.0662], ["N", 0.3333, 0.1667, 0.0662], ["N", 0.5, 0.5, 0.0662], ["N", 0.6667, 0.8333, 0.0662], ["N", 0.5, 0.0, 0.0662], ["N", 0.6667, 0.3333, 0.0662], ["N", 0.8333, 0.6667, 0.0662], ["N", 0.8333, 0.1667, 0.0662], ["Ga", 0.0, 0.5, 0.1062], ["Ga", 0.1667, 0.8333, 0.1062], ["Ga", 0.0, 0.0, 0.1062], ["Ga", 0.1667, 0.3333, 0.1062], ["Ga", 0.3333, 0.6667, 0.1062], ["Ga", 0.3333, 0.1667, 0.1062], ["Ga", 0.5, 0.5, 0.1062], ["Ga", 0.6667, 0.8333, 0.1062], ["Ga", 0.5, 0.0, 0.1062], ["Ga", 0.6667, 0.3333, 0.1062], ["Ga", 0.8333, 0.6667, 0.1062], ["Ga", 0.8333, 0.1667, 0.1062], ["N", 0.1667, 0.6667, 0.1193], ["N", 0.3333, 1.0, 0.1193], ["N", 0.1667, 0.1667, 0.1193], ["N", 0.3333, 0.5, 0.1193], ["N", 0.5, 0.8333, 0.1193], ["N", 0.5, 0.3333, 0.1193], ["N", 0.6667, 0.6667, 0.1193], ["N", 0.8333, 1.0, 0.1193], ["N", 0.6667, 0.1667, 0.1193], ["N", 0.8333, 0.5, 0.1193], ["N", 0.0, 0.8333, 0.1193], ["N", 1.0, 0.3333, 0.1193], ["Ga", 0.1667, 0.6667, 0.1594], ["Ga", 0.3333, 1.0, 0.1594], ["Ga", 0.1667, 0.1667, 0.1594], ["Ga", 0.3333, 0.5, 0.1594], ["Ga", 0.5, 0.8333, 0.1594], ["Ga", 0.5, 0.3333, 0.1594], ["Ga", 0.6667, 0.6667, 0.1594], ["Ga", 0.8333, 1.0, 0.1594], ["Ga", 0.6667, 0.1667, 0.1594], ["Ga", 0.8333, 0.5, 0.1594], ["Ga", 0.0, 0.8333, 0.1594], ["Ga", 1.0, 0.3333, 0.1594], ["N", 0.0, 0.5, 0.1725], ["N", 0.1667, 0.8333, 0.1725], ["N", 0.0, 0.0, 0.1725], ["N", 0.1667, 0.3333, 0.1725], ["N", 0.3333, 0.6667, 0.1725], ["N", 0.3333, 0.1667, 0.1725], ["N", 0.5, 0.5, 0.1725], ["N", 0.6667, 0.8333, 0.1725], ["N", 0.5, 0.0, 0.1725], ["N", 0.6667, 0.3333, 0.1725], ["N", 0.8333, 0.6667, 0.1725], ["N", 0.8333, 0.1667, 0.1725], ["Ga", 0.0, 0.5, 0.2125], ["Ga", 0.1667, 0.8333, 0.2125], ["Ga", 0.0, 0.0, 0.2125], ["Ga", 0.1667, 0.3333, 0.2125], ["Ga", 0.3333, 0.6667, 0.2125], ["Ga", 0.3333, 0.1667, 0.2125], ["Ga", 0.5, 0.5, 0.2125], ["Ga", 0.6667, 0.8333, 0.2125], ["Ga", 0.5, 0.0, 0.2125], ["Ga", 0.6667, 0.3333, 0.2125], ["Ga", 0.8333, 0.6667, 0.2125], ["Ga", 0.8333, 0.1667, 0.2125], ["N", 0.1667, 0.6667, 0.2256], ["N", 0.3333, 1.0, 0.2256], ["N", 0.1667, 0.1667, 0.2256], ["N", 0.3333, 0.5, 0.2256], ["N", 0.5, 0.8333, 0.2256], ["N", 0.5, 0.3333, 0.2256], ["N", 0.6667, 0.6667, 0.2256], ["N", 0.8333, 1.0, 0.2256], ["N", 0.6667, 0.1667, 0.2256], ["N", 0.8333, 0.5, 0.2256], ["N", 0.0, 0.8333, 0.2256], ["N", 1.0, 0.3333, 0.2256], ["H", 0.3333, 1.0, 0.2465], ["H", 0.1667, 0.1667, 0.2465], ["H", 0.3333, 0.5, 0.2465], ["H", 0.5, 0.8333, 0.2465], ["H", 0.6667, 0.6667, 0.2465], ["H", 0.6667, 0.1667, 0.2465], ["H", 0.8333, 0.5, 0.2465], ["H", 0.0, 0.8333, 0.2465], ["H", 1.0, 0.3333, 0.2465], ["P", 0.2756, 0.2526, 0.6296], ["Al", 0.4811, 0.3293, 0.7632], ["O", 0.363, 0.779, 0.6537], ["O", 0.1765, 0.2901, 0.7083], ["O", 0.5478, 0.4887, 0.8796], ["O", 0.6477, 0.3546, 0.6961], ["O", 0.5744, 0.699, 0.6408], ["O", 0.1948, 0.8708, 0.9634], ["O", 0.8851, 0.1297, 0.6102], ["O", 0.3281, 0.9828, 0.9219], ["O", 0.2203, 0.8557, 0.7146], ["O", 0.4502, 0.204, 0.8939], ["O", 0.4851, 0.2589, 0.7952], ["O", 0.7099, 0.1274, 0.9001], ["O", 0.2603, 0.4875, 0.8332], ["O", 0.7085, 0.0147, 0.7483], ["O", 0.8271, 0.5879, 0.9478], ["O", 0.641, 0.9122, 0.8709], ["P", 0.4748, 0.8177, 0.9489], ["P", 0.2594, 0.6338, 0.6685], ["P", 0.9954, 0.2053, 0.9499], ["O", 0.1066, 0.6083, 0.6575], ["Al", 0.1144, 0.9646, 0.6364], ["O", 0.7474, 0.2306, 0.7212], ["P", 0.6054, 0.2331, 0.7151], ["O", 0.2719, 0.9773, 0.6594], ["O", 0.5772, 0.2759, 0.6482], ["O", 0.849, 0.4459, 0.65], ["O", 0.1292, 0.3316, 0.9619], ["O", 0.3506, 0.6605, 0.6071], ["Al", 0.1886, 0.0383, 0.8454], ["O", 0.1455, 0.1399, 0.6448], ["Al", 0.6666, 0.8211, 0.8422], ["O", 0.6933, 0.4884, 0.8064], ["O", 0.6628, 0.1268, 0.8505], ["P", 0.9878, 0.3166, 0.7893], ["Al", 0.2178, 0.6128, 0.7801], ["O", 0.2653, 0.1255, 0.7052], ["O", 0.9866, 0.1763, 0.7971], ["P", 0.0192, 0.1931, 0.7025], ["O", 0.0172, 0.3734, 0.6329], ["O", 0.889, 0.3815, 0.8689], ["O", 0.4334, 0.3843, 0.701], ["P", 0.1016, 0.7253, 0.8299], ["O", 0.4581, 0.9689, 0.9624], ["O", 0.1136, 0.4241, 0.7739], ["O", 0.5814, 0.3225, 0.8444], ["Al", 0.3127, 0.0033, 0.6948], ["O", 0.7058, 0.7235, 0.8002], ["O", 0.3624, 0.1347, 0.963], ["P", 0.6193, 0.5727, 0.7961], ["O", 0.7901, 0.9644, 0.8216], ["O", 0.9877, 0.0423, 0.698], ["O", 0.4973, 0.0937, 0.7022], ["O", 0.66, 0.5436, 0.655], ["P", 0.6352, 0.6107, 0.6302], ["O", 0.6151, 0.8616, 0.9621], ["Al", 0.9091, 0.1949, 0.6447], ["O", 0.6637, 0.8777, 0.6053], ["O", 0.4704, 0.9461, 0.6136], ["P", 0.9353, 0.0865, 0.8265], ["O", 0.7445, 0.186, 0.6494], ["P", 0.8413, 0.4576, 0.9494], ["P", 0.9985, 0.4976, 0.6371], ["Al", 0.8711, 0.2872, 0.9018], ["O", 0.7615, 0.8121, 0.6912], ["O", 0.0222, 0.599, 0.7177], ["O", 0.4915, 0.7221, 0.8338], ["P", 0.3081, 0.2708, 0.7154], ["O", 0.9498, 0.2001, 0.7295], ["O", 0.556, 0.2532, 0.7428], ["P", 0.694, 0.6185, 0.8836], ["O", 0.9394, 0.6356, 0.8296], ["O", 0.57, 0.5113, 0.7672], ["O", 0.3203, 0.1631, 0.6113], ["O", 0.777, 0.7026, 0.614], ["Al", 0.4543, 0.3176, 0.8664], ["O", 0.4825, 0.5071, 0.8145], ["Al", 0.3231, 0.8987, 0.6343], ["O", 0.3503, 0.6986, 0.9637], ["P", 0.3315, 0.9919, 0.9535], ["O", 0.236, 0.337, 0.6103], ["O", 0.9898, 0.9564, 0.6089], ["O", 0.5408, 0.4989, 0.6091], ["O", 0.979, 0.4981, 0.9644], ["O", 0.4664, 0.8249, 0.9194], ["O", 0.5505, 0.538, 0.9622], ["Al", 0.8247, 0.2703, 0.839], ["O", 0.0049, 0.0728, 0.9569], ["Al", 0.7077, 0.6533, 0.9469], ["O", 0.4622, 0.9885, 0.8806], ["O", 0.9751, 0.2471, 0.6791], ["Al", 0.9343, 0.5615, 0.8634], ["O", 0.7244, 0.7249, 0.8609], ["O", 0.9826, 0.8752, 0.6624], ["O", 0.8514, 0.0003, 0.654], ["P", 0.8007, 0.1611, 0.7429], ["O", 0.0081, 0.5692, 0.61], ["O", 0.7101, 0.3395, 0.9635], ["P", 0.17, 0.7013, 0.7216], ["O", 0.9595, 0.3777, 0.8138], ["O", 0.3745, 0.6264, 0.7898], ["O", 0.237, 0.6963, 0.7487], ["Al", 0.5377, 0.3852, 0.6711], ["Al", 0.495, 0.7868, 0.6238], ["O", 0.385, 0.3381, 0.6503], ["O", 0.8606, 0.1884, 0.9634], ["P", 0.6259, 0.0377, 0.8759], ["P", 0.6123, 0.3267, 0.8144], ["O", 0.8096, 0.5794, 0.8821], ["O", 0.8067, 0.7874, 0.9718], ["O", 0.1762, 0.8661, 0.614], ["O", 0.3218, 0.2817, 0.7463], ["O", 0.8537, 0.4094, 0.921], ["P", 0.3904, 0.5853, 0.8194], ["O", 0.7124, 0.2744, 0.8104], ["O", 0.3044, 0.2128, 0.8488], ["O", 0.1224, 0.6779, 0.8589], ["O", 0.2644, 0.6705, 0.6991], ["O", 0.0375, 0.0386, 0.8328], ["P", 0.7152, 0.2982, 0.6391], ["P", 0.8849, 0.9144, 0.6769], ["O", 0.1633, 0.6857, 0.8057], ["O", 0.2329, 0.9829, 0.8774], ["O", 0.8592, 0.2648, 0.7678], ["O", 0.1607, 0.8841, 0.8278], ["O", 0.9827, 0.2351, 0.9194], ["O", 0.2819, 0.5184, 0.6625], ["P", 0.3697, 0.0467, 0.8923], ["Al", 0.8336, 0.9505, 0.6186], ["O", 0.7305, 0.3141, 0.608], ["O", 0.9292, 0.1863, 0.8468], ["O", 0.6989, 0.6819, 0.9117]]}, "structure_after_r2scan": {"lattice_angstrom": [[9.567, 5.524, 0.0], [-9.567, 5.524, 0.0], [0.0, 0.0, 48.889]], "sites_fractional": [["Ga", 0.0009, 0.5047, 0.5737], ["Ga", 0.1672, 0.8329, 0.5763], ["Ga", 0.007, 0.9986, 0.5721], ["Ga", 0.1744, 0.3336, 0.575], ["Ga", 0.3327, 0.663, 0.5718], ["Ga", 0.3341, 0.1658, 0.5739], ["Ga", 0.5013, 0.5011, 0.5732], ["Ga", 0.6627, 0.8361, 0.5692], ["Ga", 0.4982, 0.9917, 0.576], ["Ga", 0.6697, 0.3281, 0.5736], ["Ga", 0.828, 0.6719, 0.5747], ["Ga", 0.8394, 0.1601, 0.5764], ["N", 0.1663, 0.6688, 0.5608], ["N", 0.3348, 0.9992, 0.5621], ["N", 0.1693, 0.1666, 0.5603], ["N", 0.3351, 0.496, 0.5596], ["N", 0.496, 0.8332, 0.5584], ["N", 0.5032, 0.3315, 0.5618], ["N", 0.6659, 0.6683, 0.5597], ["N", 0.8396, 0.9987, 0.5594], ["N", 0.669, 0.1584, 0.5622], ["N", 0.8308, 0.5031, 0.562], ["N", 0.0004, 0.8267, 0.5611], ["N", 0.0037, 0.3354, 0.5635], ["Ga", 0.1668, 0.668, 0.521], ["Ga", 0.3338, 0.9994, 0.5217], ["Ga", 0.1672, 0.1672, 0.5206], ["Ga", 0.3335, 0.4993, 0.5204], ["Ga", 0.4988, 0.834, 0.5197], ["Ga", 0.5003, 0.3328, 0.5212], ["Ga", 0.6669, 0.6665, 0.5201], ["Ga", 0.8348, 0.0008, 0.5202], ["Ga", 0.6666, 0.1638, 0.5217], ["Ga", 0.8329, 0.501, 0.5212], ["Ga", 0.0002, 0.8317, 0.521], ["Ga", 0.0006, 0.3332, 0.5219], ["N", 0.0, 0.5, 0.5077], ["N", 0.1667, 0.8333, 0.5077], ["N", 0.0, 0.0, 0.5077], ["N", 0.1667, 0.3333, 0.5077], ["N", 0.3333, 0.6667, 0.5077], ["N", 0.3333, 0.1667, 0.5077], ["N", 0.5, 0.5, 0.5077], ["N", 0.6667, 0.8333, 0.5077], ["N", 0.5, 0.0, 0.5077], ["N", 0.6667, 0.3333, 0.5077], ["N", 0.8333, 0.6667, 0.5077], ["N", 0.8333, 0.1667, 0.5077], ["Ga", 0.0, 0.5, 0.4677], ["Ga", 0.1667, 0.8333, 0.4677], ["Ga", 0.0, 0.0, 0.4677], ["Ga", 0.1667, 0.3333, 0.4677], ["Ga", 0.3333, 0.6667, 0.4677], ["Ga", 0.3333, 0.1667, 0.4677], ["Ga", 0.5, 0.5, 0.4677], ["Ga", 0.6667, 0.8333, 0.4677], ["Ga", 0.5, 0.0, 0.4677], ["Ga", 0.6667, 0.3333, 0.4677], ["Ga", 0.8333, 0.6667, 0.4677], ["Ga", 0.8333, 0.1667, 0.4677], ["N", 0.1667, 0.6667, 0.4546], ["N", 0.3333, 1.0, 0.4546], ["N", 0.1667, 0.1667, 0.4546], ["N", 0.3333, 0.5, 0.4546], ["N", 0.5, 0.8333, 0.4546], ["N", 0.5, 0.3333, 0.4546], ["N", 0.6667, 0.6667, 0.4546], ["N", 0.8333, 1.0, 0.4546], ["N", 0.6667, 0.1667, 0.4546], ["N", 0.8333, 0.5, 0.4546], ["N", 0.0, 0.8333, 0.4546], ["N", 1.0, 0.3333, 0.4546], ["Ga", 0.1667, 0.6667, 0.4145], ["Ga", 0.3333, 1.0, 0.4145], ["Ga", 0.1667, 0.1667, 0.4145], ["Ga", 0.3333, 0.5, 0.4145], ["Ga", 0.5, 0.8333, 0.4145], ["Ga", 0.5, 0.3333, 0.4145], ["Ga", 0.6667, 0.6667, 0.4145], ["Ga", 0.8333, 1.0, 0.4145], ["Ga", 0.6667, 0.1667, 0.4145], ["Ga", 0.8333, 0.5, 0.4145], ["Ga", 0.0, 0.8333, 0.4145], ["Ga", 1.0, 0.3333, 0.4145], ["N", 0.0, 0.5, 0.4014], ["N", 0.1667, 0.8333, 0.4014], ["N", 0.0, 0.0, 0.4014], ["N", 0.1667, 0.3333, 0.4014], ["N", 0.3333, 0.6667, 0.4014], ["N", 0.3333, 0.1667, 0.4014], ["N", 0.5, 0.5, 0.4014], ["N", 0.6667, 0.8333, 0.4014], ["N", 0.5, 0.0, 0.4014], ["N", 0.6667, 0.3333, 0.4014], ["N", 0.8333, 0.6667, 0.4014], ["N", 0.8333, 0.1667, 0.4014], ["Ga", 0.0, 0.5, 0.3614], ["Ga", 0.1667, 0.8333, 0.3614], ["Ga", 0.0, 0.0, 0.3614], ["Ga", 0.1667, 0.3333, 0.3614], ["Ga", 0.3333, 0.6667, 0.3614], ["Ga", 0.3333, 0.1667, 0.3614], ["Ga", 0.5, 0.5, 0.3614], ["Ga", 0.6667, 0.8333, 0.3614], ["Ga", 0.5, 0.0, 0.3614], ["Ga", 0.6667, 0.3333, 0.3614], ["Ga", 0.8333, 0.6667, 0.3614], ["Ga", 0.8333, 0.1667, 0.3614], ["N", 0.1667, 0.6667, 0.3483], ["N", 0.3333, 1.0, 0.3483], ["N", 0.1667, 0.1667, 0.3483], ["N", 0.3333, 0.5, 0.3483], ["N", 0.5, 0.8333, 0.3483], ["N", 0.5, 0.3333, 0.3483], ["N", 0.6667, 0.6667, 0.3483], ["N", 0.8333, 1.0, 0.3483], ["N", 0.6667, 0.1667, 0.3483], ["N", 0.8333, 0.5, 0.3483], ["N", 0.0, 0.8333, 0.3483], ["N", 1.0, 0.3333, 0.3483], ["H", 0.3333, 1.0, 0.3275], ["H", 0.1667, 0.1667, 0.3275], ["H", 0.3333, 0.5, 0.3275], ["H", 0.5, 0.8333, 0.3275], ["H", 0.6667, 0.6667, 0.3275], ["H", 0.6667, 0.1667, 0.3275], ["H", 0.8333, 0.5, 0.3275], ["H", 0.0, 0.8333, 0.3275], ["H", 1.0, 0.3333, 0.3275], ["Ga", 0.9962, 0.5012, 0.0014], ["Ga", 0.1659, 0.8339, 0.002], ["Ga", 0.991, 0.9994, 0.9942], ["Ga", 0.1624, 0.334, 0.9991], ["Ga", 0.3358, 0.6681, 0.0013], ["Ga", 0.3339, 0.1652, 0.0007], ["Ga", 0.5038, 0.504, 0.998], ["Ga", 0.6745, 0.8283, 0.9969], ["Ga", 0.5006, 0.9968, 0.0035], ["Ga", 0.6682, 0.3378, 0.0004], ["Ga", 0.8287, 0.6801, 0.0006], ["Ga", 0.8328, 0.1684, 0.0009], ["N", 0.1664, 0.6669, 0.013], ["N", 0.3344, 0.9998, 0.0145], ["N", 0.1646, 0.165, 0.0107], ["N", 0.3314, 0.4975, 0.0117], ["N", 0.5032, 0.8328, 0.0139], ["N", 0.4988, 0.3329, 0.0121], ["N", 0.6589, 0.6648, 0.0156], ["N", 0.8323, 0.0, 0.0119], ["N", 0.6657, 0.168, 0.013], ["N", 0.8317, 0.5095, 0.0132], ["N", 0.0036, 0.8421, 0.0122], ["N", 0.9985, 0.336, 0.0141], ["Ga", 0.1668, 0.6665, 0.0532], ["Ga", 0.3335, 0.0003, 0.054], ["Ga", 0.1651, 0.1655, 0.0517], ["Ga", 0.3336, 0.4991, 0.0522], ["Ga", 0.5016, 0.8327, 0.0532], ["Ga", 0.5001, 0.3343, 0.0525], ["Ga", 0.6651, 0.6667, 0.0538], ["Ga", 0.833, 0.9985, 0.052], ["Ga", 0.6672, 0.1672, 0.0533], ["Ga", 0.8329, 0.5021, 0.053], ["Ga", 0.9999, 0.8354, 0.0525], ["Ga", 0.0002, 0.3336, 0.0533], ["N", 0.0, 0.5, 0.0662], ["N", 0.1667, 0.8333, 0.0662], ["N", 0.0, 0.0, 0.0662], ["N", 0.1667, 0.3333, 0.0662], ["N", 0.3333, 0.6667, 0.0662], ["N", 0.3333, 0.1667, 0.0662], ["N", 0.5, 0.5, 0.0662], ["N", 0.6667, 0.8333, 0.0662], ["N", 0.5, 0.0, 0.0662], ["N", 0.6667, 0.3333, 0.0662], ["N", 0.8333, 0.6667, 0.0662], ["N", 0.8333, 0.1667, 0.0662], ["Ga", 0.0, 0.5, 0.1062], ["Ga", 0.1667, 0.8333, 0.1062], ["Ga", 0.0, 0.0, 0.1062], ["Ga", 0.1667, 0.3333, 0.1062], ["Ga", 0.3333, 0.6667, 0.1062], ["Ga", 0.3333, 0.1667, 0.1062], ["Ga", 0.5, 0.5, 0.1062], ["Ga", 0.6667, 0.8333, 0.1062], ["Ga", 0.5, 0.0, 0.1062], ["Ga", 0.6667, 0.3333, 0.1062], ["Ga", 0.8333, 0.6667, 0.1062], ["Ga", 0.8333, 0.1667, 0.1062], ["N", 0.1667, 0.6667, 0.1193], ["N", 0.3333, 1.0, 0.1193], ["N", 0.1667, 0.1667, 0.1193], ["N", 0.3333, 0.5, 0.1193], ["N", 0.5, 0.8333, 0.1193], ["N", 0.5, 0.3333, 0.1193], ["N", 0.6667, 0.6667, 0.1193], ["N", 0.8333, 1.0, 0.1193], ["N", 0.6667, 0.1667, 0.1193], ["N", 0.8333, 0.5, 0.1193], ["N", 0.0, 0.8333, 0.1193], ["N", 1.0, 0.3333, 0.1193], ["Ga", 0.1667, 0.6667, 0.1594], ["Ga", 0.3333, 1.0, 0.1594], ["Ga", 0.1667, 0.1667, 0.1594], ["Ga", 0.3333, 0.5, 0.1594], ["Ga", 0.5, 0.8333, 0.1594], ["Ga", 0.5, 0.3333, 0.1594], ["Ga", 0.6667, 0.6667, 0.1594], ["Ga", 0.8333, 1.0, 0.1594], ["Ga", 0.6667, 0.1667, 0.1594], ["Ga", 0.8333, 0.5, 0.1594], ["Ga", 0.0, 0.8333, 0.1594], ["Ga", 1.0, 0.3333, 0.1594], ["N", 0.0, 0.5, 0.1725], ["N", 0.1667, 0.8333, 0.1725], ["N", 0.0, 0.0, 0.1725], ["N", 0.1667, 0.3333, 0.1725], ["N", 0.3333, 0.6667, 0.1725], ["N", 0.3333, 0.1667, 0.1725], ["N", 0.5, 0.5, 0.1725], ["N", 0.6667, 0.8333, 0.1725], ["N", 0.5, 0.0, 0.1725], ["N", 0.6667, 0.3333, 0.1725], ["N", 0.8333, 0.6667, 0.1725], ["N", 0.8333, 0.1667, 0.1725], ["Ga", 0.0, 0.5, 0.2125], ["Ga", 0.1667, 0.8333, 0.2125], ["Ga", 0.0, 0.0, 0.2125], ["Ga", 0.1667, 0.3333, 0.2125], ["Ga", 0.3333, 0.6667, 0.2125], ["Ga", 0.3333, 0.1667, 0.2125], ["Ga", 0.5, 0.5, 0.2125], ["Ga", 0.6667, 0.8333, 0.2125], ["Ga", 0.5, 0.0, 0.2125], ["Ga", 0.6667, 0.3333, 0.2125], ["Ga", 0.8333, 0.6667, 0.2125], ["Ga", 0.8333, 0.1667, 0.2125], ["N", 0.1667, 0.6667, 0.2256], ["N", 0.3333, 1.0, 0.2256], ["N", 0.1667, 0.1667, 0.2256], ["N", 0.3333, 0.5, 0.2256], ["N", 0.5, 0.8333, 0.2256], ["N", 0.5, 0.3333, 0.2256], ["N", 0.6667, 0.6667, 0.2256], ["N", 0.8333, 1.0, 0.2256], ["N", 0.6667, 0.1667, 0.2256], ["N", 0.8333, 0.5, 0.2256], ["N", 0.0, 0.8333, 0.2256], ["N", 1.0, 0.3333, 0.2256], ["H", 0.3333, 1.0, 0.2465], ["H", 0.1667, 0.1667, 0.2465], ["H", 0.3333, 0.5, 0.2465], ["H", 0.5, 0.8333, 0.2465], ["H", 0.6667, 0.6667, 0.2465], ["H", 0.6667, 0.1667, 0.2465], ["H", 0.8333, 0.5, 0.2465], ["H", 0.0, 0.8333, 0.2465], ["H", 1.0, 0.3333, 0.2465], ["P", 0.2798, 0.2575, 0.6301], ["Al", 0.483, 0.3349, 0.7636], ["O", 0.3617, 0.7774, 0.6545], ["O", 0.1763, 0.2868, 0.7085], ["O", 0.533, 0.4784, 0.8811], ["O", 0.6594, 0.3692, 0.6972], ["O", 0.5677, 0.6981, 0.6426], ["O", 0.192, 0.8663, 0.9637], ["O", 0.8831, 0.1181, 0.6107], ["O", 0.3264, 0.9734, 0.9221], ["O", 0.2466, 0.8674, 0.7152], ["O", 0.4413, 0.1938, 0.8948], ["O", 0.4819, 0.2626, 0.7956], ["O", 0.7044, 0.1179, 0.8981], ["O", 0.231, 0.4805, 0.8323], ["O", 0.6984, 0.0071, 0.744], ["O", 0.8203, 0.5796, 0.9461], ["O", 0.6318, 0.9036, 0.8686], ["P", 0.474, 0.8126, 0.9487], ["P", 0.2589, 0.6306, 0.6689], ["P", 0.9906, 0.2, 0.9498], ["O", 0.1067, 0.6029, 0.6572], ["Al", 0.127, 0.9748, 0.636], ["O", 0.7574, 0.243, 0.7227], ["P", 0.6168, 0.2469, 0.716], ["O", 0.2833, 0.9855, 0.6594], ["O", 0.582, 0.2763, 0.65], ["O", 0.8511, 0.4408, 0.6504], ["O", 0.1244, 0.3266, 0.9617], ["O", 0.3502, 0.6611, 0.6075], ["Al", 0.1763, 0.0281, 0.8471], ["O", 0.1506, 0.1484, 0.6459], ["Al", 0.6512, 0.8052, 0.8394], ["O", 0.6742, 0.4946, 0.8108], ["O", 0.6519, 0.1201, 0.8487], ["P", 0.9842, 0.3043, 0.7902], ["Al", 0.1985, 0.604, 0.7801], ["O", 0.2708, 0.1275, 0.7055], ["O", 0.9924, 0.1712, 0.7994], ["P", 0.019, 0.1872, 0.7027], ["O", 0.0169, 0.3657, 0.6332], ["O", 0.8782, 0.3755, 0.8689], ["O", 0.4354, 0.3862, 0.7008], ["P", 0.0851, 0.7169, 0.8302], ["O", 0.4549, 0.9639, 0.9629], ["O", 0.1042, 0.4134, 0.7737], ["O", 0.5648, 0.3113, 0.8457], ["Al", 0.3272, 0.0129, 0.6947], ["O", 0.6728, 0.7197, 0.8047], ["O", 0.3586, 0.1294, 0.9629], ["P", 0.5949, 0.5684, 0.7988], ["O", 0.782, 0.9615, 0.8214], ["O", 0.99, 0.0373, 0.6987], ["O", 0.5102, 0.108, 0.7028], ["O", 0.666, 0.5495, 0.6552], ["P", 0.6378, 0.6196, 0.6315], ["O", 0.6143, 0.8575, 0.962], ["Al", 0.9079, 0.1845, 0.6448], ["O", 0.6611, 0.8752, 0.6058], ["O", 0.4711, 0.9455, 0.614], ["P", 0.9259, 0.0789, 0.8284], ["O", 0.7445, 0.1805, 0.6494], ["P", 0.8359, 0.4509, 0.9489], ["P", 0.9995, 0.4908, 0.6371], ["Al", 0.8642, 0.2772, 0.901], ["O", 0.7757, 0.7987, 0.6913], ["O", 0.0194, 0.6302, 0.7139], ["O", 0.4675, 0.7093, 0.836], ["P", 0.3109, 0.2723, 0.7153], ["O", 0.9498, 0.1942, 0.7298], ["O", 0.566, 0.2669, 0.7435], ["P", 0.6791, 0.61, 0.8839], ["O", 0.9231, 0.6281, 0.8304], ["O", 0.5646, 0.5168, 0.7691], ["O", 0.3148, 0.1583, 0.6121], ["O", 0.78, 0.7266, 0.6164], ["Al", 0.4397, 0.3075, 0.868], ["O", 0.4521, 0.495, 0.8149], ["Al", 0.3249, 0.8977, 0.6349], ["O", 0.3504, 0.6934, 0.9636], ["P", 0.3289, 0.9867, 0.9535], ["O", 0.2448, 0.3426, 0.6102], ["O", 0.0004, 0.9627, 0.6092], ["O", 0.5544, 0.5101, 0.6092], ["O", 0.9737, 0.4949, 0.9642], ["O", 0.465, 0.8213, 0.9193], ["O", 0.5483, 0.5353, 0.9626], ["Al", 0.8158, 0.2666, 0.8389], ["O", 0.0008, 0.0684, 0.9571], ["Al", 0.7041, 0.648, 0.9465], ["O", 0.4555, 0.9809, 0.8799], ["O", 0.9717, 0.2386, 0.6793], ["Al", 0.92, 0.554, 0.864], ["O", 0.7052, 0.7114, 0.8606], ["O", 0.999, 0.8802, 0.6623], ["O", 0.8528, 0.9897, 0.6545], ["P", 0.7986, 0.1543, 0.7423], ["O", 0.0081, 0.5626, 0.6102], ["O", 0.7059, 0.3351, 0.9637], ["P", 0.1678, 0.7086, 0.7206], ["O", 0.9525, 0.3662, 0.814], ["O", 0.3587, 0.6282, 0.7905], ["O", 0.2132, 0.6831, 0.7485], ["Al", 0.5455, 0.3914, 0.6717], ["Al", 0.4942, 0.7873, 0.6243], ["O", 0.3947, 0.3437, 0.6496], ["O", 0.8566, 0.1838, 0.9635], ["P", 0.6186, 0.0293, 0.8738], ["P", 0.6032, 0.3303, 0.8161], ["O", 0.7948, 0.5704, 0.8827], ["O", 0.8045, 0.781, 0.9716], ["O", 0.1796, 0.8653, 0.6145], ["O", 0.325, 0.2854, 0.7462], ["O", 0.8476, 0.3969, 0.9211], ["P", 0.3654, 0.5796, 0.8201], ["O", 0.7137, 0.2927, 0.8115], ["O", 0.2898, 0.2026, 0.8505], ["O", 0.1079, 0.6702, 0.8591], ["O", 0.2557, 0.6609, 0.6995], ["O", 0.0212, 0.026, 0.8369], ["P", 0.7167, 0.2944, 0.6398], ["P", 0.8942, 0.9083, 0.677], ["O", 0.1425, 0.6762, 0.8055], ["O", 0.2239, 0.9709, 0.8783], ["O", 0.8505, 0.2389, 0.7697], ["O", 0.1457, 0.876, 0.8285], ["O", 0.976, 0.2265, 0.9193], ["O", 0.284, 0.5168, 0.663], ["P", 0.3632, 0.0368, 0.8924], ["Al", 0.8318, 0.9307, 0.6192], ["O", 0.7269, 0.3101, 0.6087], ["O", 0.917, 0.179, 0.8482], ["O", 0.6878, 0.6774, 0.9118]]}, "definitions": "The barrier for holes is the channel's valence edge less the insulator's, and that for electrons is the insulator's conduction edge less the channel's. By our own rule, the glass's valence edge passes over one filled level for every 20 anions, which in oxides usually puts it 0.2 to 0.7 eV under the highest, and with nitrogen can put it further. Its conduction edge passes over up to as many empty levels that are spread over fewer than ten atoms.", "run_times": ["r²SCAN and HSE06 on the channel's crystal (4 atoms): 11 s on 16 vCPUs (Intel Xeon).", "melt, quench and vibrations of the glass with PET-MAD, 6 runs (118 atoms): 1,364 to 1,932 s each on 4 vCPUs (AMD EPYC, Intel Xeon).", "r²SCAN relaxation of the glass in the DFT code, 6 runs (118 atoms): 126 to 935 s each on 16 vCPUs (AMD EPYC, Intel Xeon).", "levels of the glass in the DFT code, once with HSE06 and twice with dielectric-dependent PBE0, 6 runs (118 atoms): 244 to 458 s each on 16 vCPUs (AMD EPYC, Intel Xeon).", "melt and quench of the insulator on the channel with PET-MAD, 10 runs (301 atoms): 722 to 1,872 s each on 16 vCPUs (AMD EPYC, Intel Xeon).", "r²SCAN relaxation of the stack in the DFT code, 10 runs (391 atoms): 508 to 863 s each on 16 vCPUs (AMD EPYC, Intel Xeon)."]}